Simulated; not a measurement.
{"material": "Ta₂Ni on SiGe(110)", "family": "metallic compounds on silicon and germanium", "design": {"semiconductor": "SiGe", "face": "(110)", "contact": "Ta2Ni"}, "name": "Ta₂Ni on SiGe(110)", "semiconductor": "SiGe", "semiconductor_face": "(110)", "contact": "Ta2Ni", "contact_structure": "relaxed from COD 1524530", "contact_space_group": "I4/mcm", "spin": "none, so any magnetic order is left out", "terminating_element": null, "segregated_element": null, "method": "Periodic cells of alternating semiconductor and contact, each with two interfaces and its own orientation of the contact, which takes the strain. The learned potential PET-MAD chose each cell's endings and arrangement. Our DFT code then relaxed all but the semiconductor's middle in r²SCAN (PAW, 480 eV). A barrier joins r²SCAN's Fermi level to the bulk's HSE06 band edges through the electrostatic potential in that middle, with spin–orbit coupling in the valence edge. It and the interface energy are means of the cell's two interfaces. The interface energy is against the bulk semiconductor and the strained contact, whose strain energy is the learned potential's, at the chemical potentials given, which are in the middle of any range that is left free, and against the pure element for any added atoms. That with no reservoir has each cell at the potentials that favour it least, of those that the two crystals allow. A relaxation has settled once its forces are under 0.12 eV/Å and the next step promises under 0.03 eV, or once they are under 0.35 eV/Å and two steps have gained under 0.03 eV.", "check_against_measurements": {"summary": "This method failed its comparison with measurements on such contacts. Against published barriers of 12 compound contacts on Si and Ge, half of them sputtered nitrides and most with one reading, it was 0.30 eV off (root mean square). The difference between two contacts was 0.36 eV off, which is worse than the 0.26 eV of predicting none, and had the right sign in only 7 of 18 pairs that differ by 0.2 eV or more. Three of the nitrides, including the worst miss, had an amorphous layer at the interface, which the calculation lacks, but it fails without them too. SiGe and interface energies are unchecked. So these values are this method's, and aren't known to be a real contact's.", "properties": {}}, "notes": ["every interface is clean and at 0 K; the search lets the outer 3 to 4 Å of each crystal mix, which for a reactive metal can take up most or all of the contact, as that may be only 11 Å thick", "the search is short and can miss the lowest arrangement, and the barriers have no image lowering or band bending", "the k-mesh is shifted to leave out the zone's centre, so states at a band's very edge aren't sampled; a negative barrier means that the Fermi level lies in the band, and its size is rough", "VASP supplied the band edges' small steps from the k-mesh to the true extrema, and the spin–orbit shift", "SiGe is an ordered crystal, which stands for the alloy with equal parts"], "caution": "Some of these results are doubtful; see the notes after them.", "electron_barrier_eV": 0.58, "hole_barrier_eV": 0.45, "hse06_band_gap_eV": 1.03, "interface_energy_J_per_m2": 0.49, "interface_energy_with_no_reservoir_J_per_m2": 0.74, "values_are": "means over the cells", "cells_without_a_result": 0, "barrier_standard_error_eV": 0.14, "barrier_standard_error_is": "from the 0.14 eV by which such a contact's cells usually scatter", "chemical_potentials_against_the_elements_eV": {"Si": 0.01, "Ge": 0.01, "Ta": -0.19, "Ni": -0.38}, "cells": [{"contact_face": "(100)", "contact_strains_percent": [3.5, -6.5], "area_angstrom2": 87.0, "formula": "Ge49Ni31Si51Ta48", "electron_barrier_eV": 0.58, "hole_barrier_eV": 0.45, "interface_energy_J_per_m2": 0.49, "rough_electron_barriers_at_the_semiconductors_upper_and_lower_faces_from_the_field_in_its_middle_eV": [0.47, 0.7], "depth_of_the_deepest_atom_whose_bonding_differs_from_the_bulks_angstrom": 3.9, "k_mesh": [4, 2, 1], "largest_force_eV_per_angstrom": 0.051, "relaxation_settled": true, "thickest_mixed_layer_angstrom": 1.7, "contact_atoms": 79, "contact_atoms_over_3.6_angstrom_from_the_semiconductors": 42, "structure_from_the_learned_potential": {"lattice_angstrom": [[7.841, 0.0, 0.0], [0.0, 11.089, 0.0], [0.913, -1.685, 36.248]], "species": ["Ni", "Ni", "Ni", "Ni", "Ni", "Ni", "Ta", "Ta", "Ta", "Ta", "Ta", "Ta", "Ta", "Ta", "Ta", "Ta", "Ta", "Ta", "Si", "Ni", "Ni", "Ni", "Ni", "Ni", "Si", "Si", "Si", "Ge", "Ge", "Ge", "Si", "Si", "Ni", "Ge", "Si", "Ge", "Ge", "Si", "Ge", "Si", "Ge", "Ge", "Si", "Si", "Ge", "Si", "Ge", "Si", "Si", "Si", "Si", "Ge", "Ge", "Ge", "Ge", "Si", "Si", "Si", "Si", "Ge", "Ge", "Ge", "Ge", "Si", "Si", "Si", "Si", "Ge", "Ge", "Ge", "Ge", "Si", "Si", "Si", "Si", "Ge", "Ge", "Ge", "Ge", "Si", "Si", "Si", "Si", "Ge", "Ge", "Ge", "Ge", "Si", "Si", "Si", "Si", "Ge", "Ge", "Ge", "Ge", "Si", "Si", "Si", "Si", "Ge", "Ge", "Ge", "Ge", "Ge", "Ge", "Ge", "Ge", "Si", "Si", "Si", "Si", "Ge", "Ge", "Ni", "Ge", "Ge", "Si", "Si", "Si", "Ge", "Ge", "Si", "Si", "Si", "Si", "Ni", "Ni", "Ni", "Ni", "Ni", "Ni", "Ta", "Ta", "Ta", "Ta", "Ta", "Ta", "Ta", "Ta", "Ta", "Ta", "Ta", "Ta", "Ni", "Ni", "Ni", "Ni", "Ni", "Ni", "Ta", "Ta", "Ta", "Ta", "Ta", "Ta", "Ta", "Ta", "Ta", "Ta", "Ta", "Ta", "Ni", "Ni", "Ni", "Ni", "Ni", "Ni", "Ta", "Ta", "Ta", "Ta", "Ta", "Ta", "Ta", "Ta", "Ta", "Ta", "Ta", "Ta"], "cartesian_positions_angstrom": [[5.034, 0.718, -15.194], [6.335, 9.952, -15.19], [3.725, 2.569, -15.171], [1.114, 6.245, -15.182], [2.425, 4.402, -15.157], [7.632, 8.103, -15.182], [3.894, 9.6, -14.248], [0.926, 10.303, -14.232], [6.174, 2.938, -14.162], [1.248, 2.178, -14.159], [6.506, 5.909, -14.148], [3.586, 6.598, -14.17], [3.594, 1.09, -13.127], [1.21, 7.705, -13.117], [6.505, 0.353, -13.107], [0.964, 4.748, -13.059], [6.157, 8.468, -13.046], [3.822, 4.009, -12.953], [2.379, 9.891, -12.09], [7.641, 2.532, -11.945], [6.356, 4.431, -11.861], [5.071, 6.273, -11.911], [3.727, 8.186, -11.883], [1.137, 0.619, -11.812], [2.035, 2.745, -11.583], [5.392, 2.356, -11.609], [7.404, 6.501, -11.445], [2.764, 6.112, -11.546], [4.738, 10.25, -11.511], [7.867, 9.585, -11.388], [0.188, 4.276, -10.387], [4.53, 4.574, -10.441], [1.505, 7.9, -10.482], [5.511, 7.791, -10.267], [7.868, 0.182, -9.694], [2.144, 1.332, -9.62], [5.917, 1.494, -9.439], [4.095, 11.117, -9.427], [1.822, 5.929, -9.245], [1.879, 8.269, -8.118], [3.929, 4.236, -8.002], [0.036, 4.118, -7.892], [5.879, 8.356, -7.933], [2.007, 2.785, -7.761], [7.848, 9.737, -7.834], [5.879, 2.877, -7.59], [3.865, 9.586, -7.696], [0.006, -0.007, -5.86], [0.038, 5.561, -5.926], [3.902, -0.026, -5.836], [3.905, 5.586, -5.958], [5.904, 6.927, -5.953], [5.873, 1.337, -5.801], [1.951, 7.009, -5.975], [1.972, 1.373, -5.839], [1.96, 2.772, -3.921], [1.96, 8.317, -3.921], [5.881, 2.772, -3.921], [5.881, 8.317, -3.921], [0.0, 9.703, -3.921], [0.0, 4.158, -3.921], [3.921, 9.703, -3.921], [3.921, 4.158, -3.921], [3.921, 5.545, -1.96], [3.921, 0.0, -1.96], [0.0, 5.545, -1.96], [0.0, 0.0, -1.96], [1.96, 1.386, -1.96], [1.96, 6.931, -1.96], [5.881, 1.386, -1.96], [5.881, 6.931, -1.96], [5.881, 8.317, 0.0], [5.881, 2.772, 0.0], [1.96, 8.317, 0.0], [1.96, 2.772, 0.0], [3.921, 4.158, 0.0], [3.921, 9.703, 0.0], [0.0, 4.158, 0.0], [0.0, 9.703, 0.0], [0.0, 0.0, 1.96], [0.0, 5.545, 1.96], [3.921, 0.0, 1.96], [3.921, 5.545, 1.96], [5.881, 6.931, 1.96], [5.881, 1.386, 1.96], [1.96, 6.931, 1.96], [1.96, 1.386, 1.96], [1.96, 2.772, 3.921], [1.96, 8.317, 3.921], [5.881, 2.772, 3.921], [5.881, 8.317, 3.921], [0.0, 9.703, 3.921], [0.0, 4.158, 3.921], [3.921, 9.703, 3.921], [3.921, 4.158, 3.921], [3.922, 5.489, 5.961], [3.893, 0.094, 5.752], [-0.017, 5.525, 5.952], [0.02, 0.054, 5.779], [1.963, 1.451, 5.904], [1.958, 6.875, 5.919], [5.9, 1.377, 5.842], [5.855, 6.941, 5.973], [-0.021, 9.75, 7.668], [3.786, 9.826, 7.636], [0.086, 4.057, 7.871], [4.04, 3.98, 7.884], [5.767, 8.529, 7.842], [1.883, 8.361, 7.808], [6.017, 2.619, 7.87], [1.965, 2.574, 8.074], [0.888, 0.22, 9.343], [3.457, 0.36, 9.49], [3.282, 2.652, 9.959], [6.465, 1.206, 9.882], [5.204, 8.059, 10.09], [4.275, 4.81, 10.118], [-0.13, 4.535, 10.213], [1.621, 8.19, 10.141], [2.357, 6.081, 11.061], [7.018, 6.691, 11.158], [-0.211, 9.872, 11.322], [1.558, 2.917, 11.3], [5.002, 2.584, 11.399], [4.35, 10.28, 11.382], [2.06, 10.165, 11.34], [7.215, 2.753, 11.614], [0.641, 0.87, 11.66], [3.373, 8.27, 11.621], [5.938, 4.611, 11.672], [4.658, 6.43, 11.696], [3.163, 1.234, 12.689], [6.076, 0.543, 12.731], [3.407, 4.177, 12.717], [0.604, 4.951, 12.761], [5.878, 8.659, 12.739], [0.922, 7.916, 12.728], [0.58, 10.468, 13.852], [0.861, 2.372, 13.881], [3.2, 6.758, 13.873], [5.775, 3.1, 13.92], [3.474, 9.772, 13.859], [6.121, 6.09, 13.904], [4.627, 0.878, 14.839], [3.324, 2.723, 14.849], [5.952, 10.125, 14.852], [2.033, 4.576, 14.868], [0.735, 6.43, 14.861], [7.278, 8.279, 14.856], [7.433, 4.235, 15.851], [2.191, 0.538, 15.811], [4.826, 7.941, 15.833], [4.473, 4.919, 15.85], [7.078, 1.221, 15.832], [1.868, 8.618, 15.822], [7.086, 6.764, 16.983], [1.855, 3.061, 16.984], [4.462, 10.465, 16.968], [2.2, 6.082, 16.99], [4.812, 2.387, 16.98], [7.424, 9.781, 16.976], [2.023, 10.123, 17.956], [4.643, 6.421, 17.967], [7.257, 2.726, 17.98], [3.335, 8.273, 17.956], [5.953, 4.573, 17.98], [0.718, 0.878, 17.97], [0.896, 7.94, 18.945], [3.516, 4.226, 18.962], [6.115, 0.543, 18.952], [5.769, 8.607, 18.944], [0.554, 4.915, 18.964], [3.156, 1.22, 18.958], [0.543, 10.469, 20.103], [3.157, 6.755, 20.084], [5.787, 3.072, 20.126], [3.492, 9.776, 20.089], [6.11, 6.068, 20.112], [0.886, 2.378, 20.13]]}, "structure_relaxed_in_r2scan": {"lattice_angstrom": [[7.841, 0.0, 0.0], [0.0, 11.089, 0.0], [0.897, -1.69, 36.36]], "species": ["Ni", "Ni", "Ni", "Ni", "Ni", "Ni", "Ta", "Ta", "Ta", "Ta", "Ta", "Ta", "Ta", "Ta", "Ta", "Ta", "Ta", "Ta", "Si", "Ni", "Ni", "Ni", "Ni", "Ni", "Si", "Si", "Si", "Ge", "Ge", "Ge", "Si", "Si", "Ni", "Ge", "Si", "Ge", "Ge", "Si", "Ge", "Si", "Ge", "Ge", "Si", "Si", "Ge", "Si", "Ge", "Si", "Si", "Si", "Si", "Ge", "Ge", "Ge", "Ge", "Si", "Si", "Si", "Si", "Ge", "Ge", "Ge", "Ge", "Si", "Si", "Si", "Si", "Ge", "Ge", "Ge", "Ge", "Si", "Si", "Si", "Si", "Ge", "Ge", "Ge", "Ge", "Si", "Si", "Si", "Si", "Ge", "Ge", "Ge", "Ge", "Si", "Si", "Si", "Si", "Ge", "Ge", "Ge", "Ge", "Si", "Si", "Si", "Si", "Ge", "Ge", "Ge", "Ge", "Ge", "Ge", "Ge", "Ge", "Si", "Si", "Si", "Si", "Ge", "Ge", "Ni", "Ge", "Ge", "Si", "Si", "Si", "Ge", "Ge", "Si", "Si", "Si", "Si", "Ni", "Ni", "Ni", "Ni", "Ni", "Ni", "Ta", "Ta", "Ta", "Ta", "Ta", "Ta", "Ta", "Ta", "Ta", "Ta", "Ta", "Ta", "Ni", "Ni", "Ni", "Ni", "Ni", "Ni", "Ta", "Ta", "Ta", "Ta", "Ta", "Ta", "Ta", "Ta", "Ta", "Ta", "Ta", "Ta", "Ni", "Ni", "Ni", "Ni", "Ni", "Ni", "Ta", "Ta", "Ta", "Ta", "Ta", "Ta", "Ta", "Ta", "Ta", "Ta", "Ta", "Ta"], "cartesian_positions_angstrom": [[5.046, 0.732, -15.214], [6.343, 9.97, -15.221], [3.731, 2.582, -15.208], [1.115, 6.257, -15.2], [2.426, 4.411, -15.173], [7.636, 8.115, -15.192], [3.935, 9.592, -14.28], [0.895, 10.315, -14.263], [6.154, 2.948, -14.166], [1.269, 2.18, -14.179], [6.52, 5.925, -14.158], [3.592, 6.606, -14.141], [3.619, 1.113, -13.169], [1.221, 7.712, -13.112], [6.532, 0.369, -13.096], [0.977, 4.754, -13.104], [6.164, 8.504, -13.043], [3.811, 4.018, -12.965], [2.382, 9.926, -12.18], [7.641, 2.533, -12.008], [6.376, 4.445, -11.905], [5.118, 6.328, -11.921], [3.695, 8.206, -11.881], [1.145, 0.622, -11.819], [2.034, 2.764, -11.591], [5.387, 2.412, -11.594], [7.46, 6.477, -11.441], [2.785, 6.11, -11.499], [4.733, 10.263, -11.541], [7.868, 9.529, -11.364], [0.152, 4.206, -10.372], [4.604, 4.664, -10.418], [1.418, 7.792, -10.434], [5.534, 7.835, -10.267], [7.882, 0.181, -9.702], [2.165, 1.321, -9.641], [5.923, 1.491, -9.464], [4.118, 11.097, -9.426], [1.766, 5.856, -9.178], [1.868, 8.28, -8.117], [3.938, 4.231, -7.991], [0.032, 4.079, -7.834], [5.881, 8.358, -7.908], [2.022, 2.764, -7.76], [7.849, 9.758, -7.828], [5.868, 2.849, -7.593], [3.858, 9.573, -7.693], [0.0, 0.003, -5.849], [0.04, 5.563, -5.908], [3.9, -0.033, -5.835], [3.896, 5.584, -5.95], [5.902, 6.915, -5.942], [5.863, 1.332, -5.791], [1.945, 7.012, -5.985], [1.973, 1.366, -5.836], [1.96, 2.772, -3.921], [1.96, 8.317, -3.921], [5.881, 2.772, -3.921], [5.881, 8.317, -3.921], [0.0, 9.703, -3.921], [0.0, 4.158, -3.921], [3.921, 9.703, -3.921], [3.921, 4.158, -3.921], [3.921, 5.545, -1.96], [3.921, 0.0, -1.96], [0.0, 5.545, -1.96], [0.0, 0.0, -1.96], [1.96, 1.386, -1.96], [1.96, 6.931, -1.96], [5.881, 1.386, -1.96], [5.881, 6.931, -1.96], [5.881, 8.317, 0.0], [5.881, 2.772, 0.0], [1.96, 8.317, 0.0], [1.96, 2.772, 0.0], [3.921, 4.158, 0.0], [3.921, 9.703, 0.0], [0.0, 4.158, 0.0], [0.0, 9.703, 0.0], [0.0, 0.0, 1.96], [0.0, 5.545, 1.96], [3.921, 0.0, 1.96], [3.921, 5.545, 1.96], [5.881, 6.931, 1.96], [5.881, 1.386, 1.96], [1.96, 6.931, 1.96], [1.96, 1.386, 1.96], [1.96, 2.772, 3.921], [1.96, 8.317, 3.921], [5.881, 2.772, 3.921], [5.881, 8.317, 3.921], [0.0, 9.703, 3.921], [0.0, 4.158, 3.921], [3.921, 9.703, 3.921], [3.921, 4.158, 3.921], [3.95, 5.499, 5.936], [3.889, 0.102, 5.741], [-0.006, 5.534, 5.946], [0.02, 0.032, 5.799], [1.955, 1.46, 5.925], [1.979, 6.873, 5.908], [5.905, 1.363, 5.826], [5.866, 6.947, 5.955], [-0.06, 9.704, 7.681], [3.784, 9.845, 7.627], [0.096, 4.069, 7.876], [4.1, 4.025, 7.885], [5.724, 8.488, 7.854], [1.896, 8.377, 7.773], [6.043, 2.609, 7.834], [2.034, 2.672, 8.042], [0.843, 0.12, 9.389], [3.392, 0.359, 9.499], [3.265, 2.637, 9.973], [6.492, 1.236, 9.894], [5.114, 7.972, 10.099], [4.318, 4.792, 10.145], [-0.22, 4.494, 10.226], [1.736, 8.122, 10.111], [2.282, 6.018, 11.089], [7.068, 6.727, 11.125], [-0.289, 9.867, 11.419], [1.538, 2.918, 11.292], [4.981, 2.562, 11.406], [4.337, 10.291, 11.393], [1.988, 10.117, 11.32], [7.204, 2.734, 11.67], [0.636, 0.851, 11.747], [3.365, 8.287, 11.691], [5.923, 4.594, 11.735], [4.606, 6.397, 11.737], [3.151, 1.254, 12.716], [6.038, 0.535, 12.798], [3.393, 4.149, 12.774], [0.569, 4.928, 12.827], [5.838, 8.621, 12.802], [0.922, 7.934, 12.774], [0.538, 10.44, 13.924], [0.858, 2.362, 13.911], [3.173, 6.753, 13.909], [5.741, 3.096, 13.948], [3.456, 9.803, 13.878], [6.104, 6.064, 13.936], [4.61, 0.881, 14.895], [3.293, 2.71, 14.91], [5.929, 10.116, 14.902], [2.012, 4.57, 14.923], [0.722, 6.433, 14.906], [7.25, 8.258, 14.915], [7.436, 4.254, 15.896], [2.181, 0.539, 15.883], [4.812, 7.944, 15.878], [4.434, 4.897, 15.902], [7.044, 1.203, 15.881], [1.843, 8.613, 15.868], [7.065, 6.756, 17.057], [1.837, 3.061, 17.064], [4.455, 10.466, 17.036], [2.186, 6.088, 17.059], [4.794, 2.386, 17.053], [7.415, 9.775, 17.051], [2.016, 10.126, 18.027], [4.626, 6.42, 18.032], [7.238, 2.728, 18.04], [3.319, 8.278, 18.03], [5.931, 4.573, 18.048], [0.701, 0.88, 18.039], [0.882, 7.944, 19.006], [3.503, 4.226, 19.032], [6.106, 0.558, 19.015], [5.754, 8.598, 19.01], [0.53, 4.911, 19.026], [3.139, 1.226, 19.02], [0.518, 10.465, 20.18], [3.125, 6.75, 20.169], [5.759, 3.07, 20.206], [3.508, 9.8, 20.179], [6.115, 6.078, 20.201], [0.888, 2.39, 20.208]]}}], "notes_on_the_results": {"notes": ["in its cell the two crystals have mixed, so the interface isn't abrupt: the barrier there is that of the mixed layer found, and not of the contact's own crystal and face, and the interface energy includes the heat of that reaction, as far as this thin cell and short search let it go", "the search could add or remove atoms at the chemical potentials given, as if from a reservoir, and the interface energy includes what that gained; had the two crystals been their only source, with pure elements left over, the same cells would give 0.74 J/m², or less if those elements reacted in turn"]}, "run_times": ["structure search with the learned potential PET-MAD (179 atoms): 1,149 s on 16 vCPUs (AMD EPYC).", "r²SCAN relaxation in our DFT code (179 atoms): 1,445 s on 16 vCPUs (Intel Xeon).", "r²SCAN single point in our DFT code (179 atoms): 2,800 s on 16 vCPUs (Intel Xeon)."]}